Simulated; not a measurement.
{"material": "amorphous SiO₂/largely crystalline HfO₂ with an oxide layer of 50% C and 50% Dy", "family": "dipole layers between amorphous silica and largely crystalline hafnia", "design": {"dopant": "Dy", "codopant": "C", "share": 50}, "added_cations_1e14_per_cm2": {"C": 3.63, "Dy": 3.63}, "method": "Learned potentials made this structure. NEP89 quenched the two films, and PET-MAD relaxed them, and then, with every mass set to 25 u, melted the middle of the stack at 5000 K, held it at 3200 K for 4.5 ps, cooled it to 1400 K in 9 ps and then to 100 K, and relaxed it. r²SCAN in our DFT code at 500 eV (PAW, Γ point, dipole correction) then relaxed it for up to 12 steps, towards 0.12 eV/Å. Atoms tagged 0 stayed where the potentials put them, and those tagged 2 moved as one body. The undoped stacks' and crystalline oxides' values were calculated beforehand in our DFT code, with the same PAW files. A threshold shift is the vacuum step of a blank, which is the same stack with a layer of HfO₂, less this stack's. The learned potential is poor for open 4f shells, so it melted Y in place of Dy, and only the DFT relaxation tells the two apart. There Dy is trivalent, with its 4f electrons held in the core, so their levels are left out of the gap. In trials with C alone, no chain of bonds joined the silica to the hafnia in 12 of 16 cells. The shift of such a cell is that of two separate faces with the oxide between them, and not of a bonded gate stack. About half of the carbon was free CO₂.", "check_against_measurements": "This method missed its check: for six elements, differences between mean shifts were 0.32 V off, where 0.25 was allowed and predicting no change gives 0.44. That supports a large change's direction, and not its size. The other quantities are unchecked. No measured shift was compared for C. Measured with Dy alone, in other stacks: about −0.25 V from a 1 nm cap, of which an unknown share reached the interface (Van Elshocht et al., Journal of Vacuum Science and Technology B 27, 209, 2009).", "limits": "There is no silicon channel, gate metal or fixed charge, and the layer was put at the interface by hand. The potentials have no explicit long-range electrostatics. PET-MAD's energies favour large dipoles more than r²SCAN's do, so it probably exaggerates differences between layers. The slab's free faces can set its gap. The melt's height is fixed by an assumed volume for each oxide, which the added thickness mostly repeats.", "note": "This is one small glass. Its step scatters from glass to glass by 0.6 to 1.2 V, depending on the layer, so only the mean of many is a prediction. A state's shares are as our DFT code divides it among the atoms, and another division would give other shares.", "caution": "Some of these results are doubtful; see the notes after them.", "zero_of_the_shifts": "The blank only adds HfO₂ to HfO₂, which should shift nothing, yet its vacuum step lies 0.26 ± 0.05 V from that of the stack with no layer, for an unknown cause. So the zero of these shifts is unsure by about that much, and those from the blank were mostly more negative than the measured ones.", "threshold_shift_of_all_cells_V": {"mean": -0.302, "standard_error": 0.087, "cells": 124, "mean_from_the_stack_with_no_layer": -0.033}, "r2SCAN": {"vacuum_step_hafnia_less_silica_eV": -0.436, "slab_gap_eV": 4.395, "highest_filled_state_shares": {"O": 0.95, "Si": 0.0, "Hf": 0.05, "Dy": 0.0, "C": 0.0}, "lowest_empty_state_shares": {"O": 0.61, "Si": 0.09, "Hf": 0.07, "Dy": 0.19, "C": 0.03}, "threshold_shift_V": -1.208, "largest_force_left_eV_per_angstrom": 0.612, "dopants": {"C": {"effective_coordination_number": 2.69, "oxygen_bond_angstrom": 1.252, "share_of_its_oxygens_on_Si": 0.09, "share_of_its_oxygens_on_Hf": 0.27}, "Dy": {"effective_coordination_number": 4.83, "oxygen_bond_angstrom": 2.192, "share_of_its_oxygens_on_Si": 0.26, "share_of_its_oxygens_on_Hf": 0.47}}, "Si_O_Si_bridges": 44, "oxygens_on_one_Si": 7, "O_O_bonds": 0}, "structure_from_the_learned_potentials": {"cell_angstrom": [10.5, 10.5, 30.0], "elements": "O Si Si O O Si Si O O Si O O Si O O O O O Si O O O O O O O O O Si O O Si O O O Si Si O O O Si O O O Si O O Si O O Si Si Si O Si O O O O Si O O Si Si Si O Si Si O O O O O O Hf O Hf Hf O O O O Hf Hf O Hf O O O O O O Hf Hf O O Hf Hf O O Hf O O Hf Hf O O O O Hf Hf O O Hf O O Hf O O O O O Hf O O Hf O Hf O Hf O O O O Hf O O O Hf O O O O Hf Dy O O O O C O C O O O Dy C O Dy Dy O O O C O O", "tags": "0111010000010110100011110101010100000000111101111010001110010101110110011122112221212211122212112211221222211112112111221212121112222212112211211111111111111111111111", "positions_angstrom": [[0.079, 10.281, 7.835], [8.967, 3.97, 12.961], [6.563, 5.905, 13.034], [0.938, 3.504, 9.998], [1.404, 2.57, 7.632], [7.033, 3.597, 9.174], [5.028, 10.358, 7.2], [2.867, 2.865, 5.521], [10.083, 4.404, 7.855], [9.795, 4.608, 6.244], [2.537, 8.238, 8.604], [6.778, 2.283, 10.17], [1.362, 2.436, 6.01], [8.047, 5.27, 12.728], [8.504, 2.6, 12.215], [9.0, 10.304, 5.676], [5.746, 7.601, 9.932], [5.268, 10.115, 8.779], [1.043, 3.939, 8.431], [8.203, 4.44, 5.892], [9.002, 9.297, 9.786], [5.674, 5.415, 11.744], [10.21, 10.311, 12.198], [0.762, 8.633, 10.503], [4.459, 1.349, 6.896], [8.895, 8.104, 11.985], [0.972, 0.906, 5.62], [4.197, 9.506, 11.016], [0.024, 10.211, 6.198], [1.21, 1.988, 12.313], [4.045, 9.175, 6.667], [8.392, 2.34, 10.614], [6.815, 3.069, 7.676], [0.403, 8.743, 5.677], [2.076, 5.134, 8.036], [9.358, 0.05, 8.888], [3.682, 5.298, 8.258], [0.218, 3.483, 5.483], [10.279, 6.094, 5.794], [7.656, 1.917, 5.557], [5.557, 6.05, 10.28], [2.438, 4.393, 11.834], [6.106, 5.547, 14.493], [2.19, 10.096, 13.063], [0.621, 7.326, 6.417], [3.92, 5.598, 9.909], [7.789, 9.404, 13.97], [5.515, 9.263, 10.206], [6.761, 9.602, 11.29], [2.228, 7.192, 6.206], [9.877, 9.103, 11.183], [4.264, 2.882, 6.367], [7.805, 0.562, 6.421], [8.265, 0.832, 7.966], [1.121, 3.446, 11.627], [6.295, 5.049, 9.252], [8.544, 3.77, 9.793], [6.435, 10.212, 6.417], [4.238, 3.925, 7.625], [2.655, 5.854, 11.197], [4.31, 6.599, 7.505], [1.459, 6.299, 10.2], [3.308, 7.849, 7.215], [0.912, 0.528, 13.078], [1.192, 7.65, 9.299], [9.45, 1.251, 10.05], [7.058, 3.302, 6.105], [7.48, 8.761, 12.54], [3.209, 6.913, 12.189], [5.545, 3.432, 5.488], [0.199, 7.421, 8.001], [10.456, 4.27, 12.44], [7.852, 7.393, 17.061], [5.408, 4.005, 17.147], [4.077, 3.804, 22.991], [0.195, 3.806, 24.466], [5.338, 8.892, 20.327], [0.843, 0.055, 16.546], [5.492, 5.558, 22.508], [2.963, 5.553, 22.703], [2.637, 0.302, 24.514], [4.283, 7.19, 20.892], [6.741, 2.052, 24.092], [0.5, 5.703, 20.221], [8.214, 5.554, 22.704], [6.742, 9.052, 24.092], [4.242, 5.314, 18.552], [1.628, 0.497, 20.531], [1.383, 3.81, 19.9], [7.886, 7.302, 24.515], [5.446, 3.806, 24.464], [5.49, 2.056, 22.506], [1.791, 7.703, 17.796], [1.492, 9.051, 24.093], [4.517, 8.917, 15.082], [9.493, 3.733, 20.921], [1.491, 5.552, 24.094], [4.078, 7.304, 22.993], [6.927, 9.591, 19.245], [8.465, 3.937, 16.759], [1.491, 2.053, 24.092], [0.196, 0.306, 24.465], [9.417, 8.903, 18.96], [9.329, 3.803, 22.992], [9.328, 7.305, 22.992], [0.195, 7.308, 24.468], [0.241, 2.057, 22.508], [9.496, 0.351, 20.746], [6.711, 7.269, 20.448], [8.199, 7.245, 19.156], [5.46, 5.527, 20.33], [2.964, 9.052, 22.704], [2.891, 9.854, 16.293], [8.197, 3.763, 19.318], [7.887, 0.302, 24.514], [9.372, 5.528, 19.089], [8.463, 0.344, 18.914], [4.278, 3.858, 20.906], [2.636, 7.3, 24.516], [2.963, 2.055, 22.702], [9.677, 2.239, 18.841], [8.213, 9.054, 22.704], [3.031, 0.359, 19.059], [2.637, 3.802, 24.517], [1.515, 7.476, 19.969], [9.327, 0.304, 22.99], [6.748, 3.879, 20.669], [5.399, 2.239, 20.348], [4.128, 1.981, 18.872], [4.077, 0.304, 22.991], [5.445, 0.308, 24.464], [0.242, 5.558, 22.509], [8.214, 2.054, 22.702], [5.445, 7.307, 24.467], [0.358, 9.111, 20.356], [0.242, 9.057, 22.508], [1.326, 9.575, 18.503], [6.957, 5.446, 18.738], [6.742, 5.552, 24.093], [5.492, 9.056, 22.509], [4.508, 0.314, 20.828], [7.123, 1.888, 19.185], [7.887, 3.802, 24.516], [0.376, 2.147, 20.447], [1.483, 3.681, 17.667], [1.716, 1.454, 17.688], [4.71, 1.584, 12.518], [9.613, 7.319, 20.881], [0.461, 8.458, 16.363], [4.315, 4.541, 17.507], [3.961, 9.099, 18.892], [4.293, 1.892, 11.482], [8.771, 3.684, 14.592], [0.465, 0.656, 14.654], [0.01, 3.486, 15.974], [8.786, 8.882, 15.82], [9.299, 3.687, 15.811], [3.864, 2.226, 10.457], [6.837, 5.49, 16.489], [3.794, 8.833, 12.933], [6.449, 7.523, 12.814], [3.377, 7.674, 16.509], [9.286, 0.16, 16.998], [3.616, 8.83, 15.95], [1.171, 5.861, 18.107], [3.279, 4.353, 16.788]]}, "structure_after_r2SCAN": {"cell_angstrom": [10.5, 10.5, 30.0], "elements": "O Si Si O O Si Si O O Si O O Si O O O O O Si O O O O O O O O O Si O O Si O O O Si Si O O O Si O O O Si O O Si O O Si Si Si O Si O O O O Si O O Si Si Si O Si Si O O O O O O Hf O Hf Hf O O O O Hf Hf O Hf O O O O O O Hf Hf O O Hf Hf O O Hf O O Hf Hf O O O O Hf Hf O O Hf O O Hf O O O O O Hf O O Hf O Hf O Hf O O O O Hf O O O Hf O O O O Hf Dy O O O O C O C O O O Dy C O Dy Dy O O O C O O", "tags": "0111010000010110100011110101010100000000111101111010001110010101110110011122112221212211122212112211221222211112112111221212121112222212112211211111111111111111111111", "positions_angstrom": [[0.079, 10.281, 7.835], [9.006, 4.001, 12.948], [6.556, 5.913, 12.91], [0.942, 3.544, 9.984], [1.404, 2.57, 7.632], [7.033, 3.646, 9.151], [5.028, 10.358, 7.2], [2.867, 2.865, 5.521], [10.083, 4.404, 7.855], [9.795, 4.608, 6.244], [2.537, 8.238, 8.604], [6.773, 2.344, 10.156], [1.362, 2.436, 6.01], [8.082, 5.317, 12.776], [8.536, 2.656, 12.165], [9.0, 10.304, 5.676], [5.707, 7.64, 9.852], [5.268, 10.115, 8.779], [1.043, 3.939, 8.431], [8.203, 4.44, 5.892], [8.992, 9.291, 9.761], [5.79, 5.399, 11.576], [10.127, 10.399, 12.1], [0.74, 8.636, 10.502], [4.459, 1.349, 6.896], [8.872, 8.148, 11.99], [0.972, 0.906, 5.62], [4.182, 9.513, 11.073], [0.024, 10.211, 6.198], [1.246, 2.019, 12.177], [4.045, 9.175, 6.667], [8.394, 2.386, 10.579], [6.815, 3.069, 7.676], [0.403, 8.743, 5.677], [2.076, 5.134, 8.036], [9.358, 0.05, 8.888], [3.682, 5.298, 8.258], [0.218, 3.483, 5.483], [10.279, 6.094, 5.794], [7.656, 1.917, 5.557], [5.579, 6.089, 10.165], [2.483, 4.423, 11.811], [5.876, 5.499, 14.25], [1.994, 10.103, 13.073], [0.621, 7.326, 6.417], [3.938, 5.612, 9.888], [7.596, 9.599, 13.81], [5.464, 9.278, 10.196], [6.755, 9.619, 11.175], [2.228, 7.192, 6.206], [9.854, 9.125, 11.168], [4.264, 2.882, 6.367], [7.805, 0.562, 6.421], [8.265, 0.832, 7.966], [1.15, 3.508, 11.599], [6.302, 5.107, 9.109], [8.541, 3.827, 9.763], [6.435, 10.212, 6.417], [4.238, 3.925, 7.625], [2.7, 5.896, 11.207], [4.31, 6.599, 7.505], [1.496, 6.326, 10.212], [3.308, 7.849, 7.215], [0.801, 0.64, 12.987], [1.19, 7.657, 9.304], [9.439, 1.288, 10.008], [7.058, 3.302, 6.105], [7.428, 8.815, 12.45], [3.287, 6.946, 12.187], [5.545, 3.432, 5.488], [0.199, 7.421, 8.001], [10.483, 4.333, 12.392], [7.33, 7.648, 16.749], [5.283, 4.033, 16.896], [3.367, 4.16, 22.597], [-0.515, 4.163, 24.071], [4.661, 9.201, 19.969], [0.262, 0.561, 16.398], [4.782, 5.915, 22.114], [2.253, 5.91, 22.309], [1.927, 0.659, 24.12], [3.6, 7.478, 20.474], [6.03, 2.409, 23.697], [-0.099, 6.067, 19.862], [7.504, 5.91, 22.309], [6.031, 9.409, 23.697], [3.775, 5.253, 18.068], [0.955, 0.813, 20.293], [0.764, 4.185, 19.696], [7.176, 7.659, 24.121], [4.736, 4.163, 24.069], [4.78, 2.413, 22.112], [1.455, 8.176, 17.636], [0.782, 9.408, 23.699], [4.117, 9.892, 15.043], [8.833, 4.082, 20.535], [0.781, 5.909, 23.7], [3.368, 7.66, 22.598], [6.157, 9.966, 18.84], [8.236, 4.303, 16.502], [0.781, 2.409, 23.697], [-0.514, 0.663, 24.07], [8.699, 9.275, 18.526], [8.619, 4.16, 22.597], [8.618, 7.662, 22.597], [-0.515, 7.665, 24.073], [-0.469, 2.414, 22.114], [8.773, 0.678, 20.368], [6.041, 7.64, 20.11], [7.571, 7.567, 18.848], [4.816, 5.859, 19.963], [2.254, 9.409, 22.309], [2.469, 10.652, 16.367], [7.552, 4.087, 19.002], [7.177, 0.659, 24.12], [8.82, 5.901, 18.689], [7.736, 0.711, 18.554], [3.581, 4.24, 20.512], [1.926, 7.657, 24.122], [2.253, 2.412, 22.308], [8.873, 2.531, 18.544], [7.503, 9.411, 22.309], [2.347, 0.693, 18.791], [1.927, 4.159, 24.123], [0.836, 7.897, 19.725], [8.617, 0.661, 22.596], [6.069, 4.219, 20.337], [4.704, 2.617, 19.978], [3.337, 2.432, 18.514], [3.366, 0.661, 22.596], [4.735, 0.664, 24.07], [-0.468, 5.915, 22.115], [7.504, 2.411, 22.307], [4.735, 7.663, 24.073], [-0.373, 9.485, 20.01], [-0.468, 9.413, 22.113], [0.66, 9.974, 18.251], [6.361, 5.822, 18.447], [6.032, 5.909, 23.699], [4.782, 9.413, 22.114], [3.828, 0.666, 20.391], [6.388, 2.236, 18.864], [7.177, 4.159, 24.122], [-0.265, 2.482, 20.005], [1.675, 4.091, 17.654], [0.868, 1.938, 17.798], [4.632, 1.545, 12.497], [8.914, 7.697, 20.496], [0.082, 8.942, 16.136], [4.117, 4.546, 16.987], [3.13, 9.277, 18.618], [4.252, 1.868, 11.45], [8.894, 3.582, 14.534], [0.241, 1.017, 14.458], [-0.087, 3.964, 16.122], [8.426, 9.146, 15.734], [9.236, 3.967, 15.772], [3.86, 2.212, 10.411], [6.55, 5.695, 16.226], [3.664, 8.928, 13.011], [6.459, 7.535, 12.749], [2.846, 8.444, 16.08], [8.726, 0.591, 16.677], [3.169, 9.677, 15.827], [0.968, 6.249, 17.905], [3.226, 4.39, 16.095]]}, "notes_on_the_results": {"known_limit": "Where our DFT code holds a lanthanide's 4f shell in the core, it uses pslibrary's PAW files with an added f projector. That projector was set by agreement with VASP, so a repeat in VASP isn't wholly independent. "}, "run_times": ["melt and quench of 2 cells with the learned potential PET-MAD, 64 runs (166 atoms): 3,417 to 6,874 s each on 4 vCPUs (AMD EPYC, Intel Xeon).", "r²SCAN relaxation in our DFT code, 124 runs (166 atoms): 164 to 922 s each on 16 vCPUs (AMD EPYC, Intel Xeon).", "HSE06 single point in our DFT code, 4 runs (166 atoms): 474 to 797 s each on 16 vCPUs (AMD EPYC, Intel Xeon)."]}